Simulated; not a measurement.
{"formula": "LiFePO4", "space_group": "Pnma", "property": "the electronic and static permittivities, Born charges and optical vibrations at Γ", "method": {"name": "the dielectric response, starting from the crystal as relaxed in RPBE", "program": "our DFT code", "run_in": "RPBE", "as_run": ["Our DFT code calculated the response to a field and the vibrations at Γ by perturbation theory in RPBE, for the relaxed crystal, in its magnetic order."], "by_quantity": ["birefringence: RPBE, of the electrons alone, at long wavelengths; in size", "refractive index: RPBE, of the electrons alone, at long wavelengths"], "in_general": "Perturbation theory gives the electronic permittivity and, except in most magnets, the Born charges. Where it can't take the ground state's functional, another stands in. Harmonic vibrations give the ions' part. Against measurements, r²SCAN's electronic permittivity was typically 5% off (HSE06's 2%), at worst 31% high or 66% low, and the top frequency 3%. Across 120 crystals, r²SCAN's static permittivity was typically 4% off below 20, and 21% above. Our DFT code gives the electrons' response and force constants. A repeat uses VASP. Our own scripts take slopes where runs give only forces or Berry phases, impose symmetry and sum rules, find the modes, and apply Gonze and Lee's formulas.", "caveats": ["In our tests r²SCAN's ε∞ was 7% above measurement in GaAs, but 29% in Cu₂O, whose band edge has d states."]}, "notes": ["Our DFT code calculated the response to a field and the vibrations at Γ by perturbation theory in RPBE, for the relaxed crystal, in its magnetic order."], "caution": "Some of these results are doubtful; see the notes after them.", "structure": {"cell": {"a": 10.599, "b": 6.114, "c": 4.802}, "sites": [["Li", "4a", 0, 0, 0], ["Fe", "4c", 0.2159, 0.25, 0.4777], ["P", "4c", 0.4037, 0.25, 0.922], ["O", "4c", 0.0395, 0.25, 0.7057], ["O", "4c", 0.403, 0.25, 0.2435], ["O", "8d", 0.1671, 0.5464, 0.2909]], "relaxed_in": "RPBE", "starting_structure": "a measured one from the Crystallography Open Database"}, "values": {"electronic_permittivity": 3.55, "static_permittivity": 11.4, "refractive_index": 1.885, "birefringence": 0.093, "lowest_optical_vibration_at_Γ_in_cm⁻¹": 48, "highest_vibration_at_Γ_without_the_longitudinal_shift_in_cm⁻¹": 1051, "highest_vibration_at_Γ_with_the_longitudinal_shift_in_cm⁻¹": 1089}, "notes_on_the_results": {"notes": ["Electronic permittivity ε∞, with the ions held: 3.55 along a, 3.73 along b and 3.38 along c, with a mean of 3.55. Well below the gap and above the vibrations, the mean gives a refractive index of 1.885, and the birefringence is 0.093. In RPBE, whose gaps are usually too narrow, the least direct gap is only 0.62 eV, so the index and the figures that follow from it may be too large. In our tests r²SCAN's ε∞ was 7% above measurement in GaAs, but 29% in Cu₂O, whose band edge has d states.", "Born charges in e, as means over directions: Li +1.15 (principal values +0.86, +1.19 and +1.39), Fe +2.48 (principal values +2.10, +2.54 and +2.79), P +3.47, O1 −1.74 (principal values −2.57, −1.38 and −1.27), O2 −1.65 (principal values −2.43, −1.35 and −1.18), O3 −1.85 (principal values −2.72, −1.70 and −1.14).", "Static permittivity, with the ions free and the cell held: 13.0 along a, 11.3 along b and 10.1 along c, with a mean of 11.4. Of the 7.89 that the ions add to the mean, 2.35 comes from the vibration at 181 cm⁻¹ (kinetic energy 39% Li, 28% O and 25% Fe). The lowest vibration that adds 0.1 or more is at 110 cm⁻¹ (44% O, 22% Fe, 19% P and 16% Li), and adds 0.13. The polar vibrations' mean frequency, weighted by what each adds and taken over inverse squares, is 204 cm⁻¹.", "Optical vibrations at Γ, without the longitudinal shift, run from 48 to 1051 cm⁻¹, and number 81. The lowest one's kinetic energy is 49% O, 21% P, 20% Fe and 10% Li, and the highest one's 55% O and 43% P. With the field that a long polar wave brings, the highest frequency in any direction is 1089 cm⁻¹."], "on_the_method": {"caveats": ["In RPBE, whose gaps are usually too narrow, the least direct gap is only 0.62 eV, so the index and the figures that follow from it may be too large."]}}, "run_times": {"this_calculation": ["Our DFT code, RPBE DFPT Γ-point phonons, permittivity and Born charges with their ground state (28 atoms, 120 k-points, 480-point k-mesh for the field's response in a reduced basis, spin-polarised): 58 min on 16 vCPUs (AMD EPYC)."]}}